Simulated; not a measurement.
{"formula": "KNa2BS3", "space_group": "Pmmn", "property": "Bader charges", "method": {"name": "r²SCAN+rVV10, with Bader's analysis of the density", "program": "our DFT code", "known_error": "In our tests on over 100 crystals, our DFT code's and VASP's mean charges of an element differed by 0.01 e in the median, and by about 0.3 e at most, in perchlorates, where our DFT code's match a calculation with all the electrons."}, "notes": ["A Bader charge is not an oxidation state: in a salt it's usually smaller, and in an alloy it also counts how the atoms share the space.", "Our own script averages the atoms' charges, and gives any maximum of the density on a bond between two like atoms of a non-metal or metalloid to those atoms.", "The remaining notes are on the crystal's structure and ground state.", "The gap in r²SCAN+rVV10 is typically 20 to 30% too narrow, by our tests."], "values": {"mean_charges_e": {"K": 0.85, "Na": 0.85, "B": 1.75, "S": -1.43}, "mean_basin_volumes_Å3": {"K": 24.7, "Na": 9.5, "B": 4.9, "S": 39.1}}, "structure": {"origin_choice": 2, "cell": {"a": 6.79, "b": 7.239, "c": 6.785}, "sites": [["K", "2a", 0.25, 0.25, 0.0513], ["Na", "4e", 0.25, 0.5324, 0.6134], ["B", "2b", 0.25, 0.75, 0.2135], ["S", "2b", 0.25, 0.75, 0.9461], ["S", "4f", 0.5194, 0.25, 0.6467]], "relaxed_in": "r²SCAN+rVV10", "starting_structure": "a calculated one, made by putting other elements into a structure from the Materials Project or the Crystallography Open Database and relaxing it with the learned potential PET-OMat"}, "ground_state": {"method": "r²SCAN+rVV10", "program": "our DFT code", "energy_above_hull_meV_per_atom": 34, "magnetic_order": "none"}, "run_times": {"this_property": ["Our DFT code, r²SCAN+rVV10 single point with Bader charges (14 atoms, 108 k-points): 39 s on 4 vCPUs (Intel Xeon)."]}}